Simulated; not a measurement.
{"formula": "AgBiCu2F8", "space_group": "I422", "property": "refractive index and optical absorption", "method": {"name": "r²SCAN by independent particles, moved to HSE06's gap, without excitons, local fields, phonons or spin–orbit coupling", "program": "dft", "known_error": "We have no test on magnets, and in our tests on 54 other crystals with direct gaps over 1.2 eV, it missed the refractive index measured below the gap by 3% on average."}, "notes": ["Spin–orbit coupling, which is left out, narrows the band gap by an estimated 0.22 eV, and may move the onsets by as much.", "The onsets share the error of HSE06's gap. In our tests on 44 magnetic insulators of 3d metals, HSE06 missed the measured gap, mostly an edge of absorption, by 0.7 eV on average, and was usually too wide.", "The remaining notes are on the crystal's structure and ground state.", "With spin–orbit coupling a gap in r²SCAN is usually too narrow, so it needn't be nearer the real one than the gap without.", "r²SCAN can choose the wrong magnetic order, or give one to a crystal that really has none."], "caution": "Some of these results are doubtful; see the notes after them.", "structure": {"cell": {"a": 5.546, "c": 10.474}, "sites": [["Ag", "2a", 0, 0, 0], ["Bi", "2b", 0, 0, 0.5], ["Cu", "4d", 0, 0.5, 0.25], ["F", "16k", 0.1623, 0.3146, 0.625]], "relaxed_in": "r²SCAN", "starting_structure": "a calculated one, made by putting other elements into a structure from the Materials Project or the Crystallography Open Database and relaxing it with the learned potential PET-OMat"}, "values": {"refractive_index_at_long_wavelengths": 1.68, "electronic_permittivity": 2.83, "refractive_index_at_589_nm": 1.71, "refractive_index_at_589_nm_by_polarisation": {"across c": 1.7, "along c": 1.74}, "birefringence_at_long_wavelengths": 0.036, "birefringence_at_589_nm": 0.044, "abbe_number": 29, "onset_of_direct_absorption_at_1_per_μm_eV": 3.95, "onset_above_band_gap_eV": 0.03, "onset_of_direct_absorption_at_10_per_μm_eV": 3.96, "direct_absorption_at_589_nm_per_μm": 0, "efficiency_of_an_ideal_solar_cell_0.5_μm_thick_by_direct_absorption_percent": 0.0}, "ground_state": {"method": "r²SCAN", "program": "dft", "energy_above_hull_meV_per_atom": 1, "magnetic_order": "antiferromagnetic"}, "notes_on_the_results": {"notes": ["Every transition is moved up by 2.38 eV, which makes the least direct gap 3.95 eV, as in HSE06. The band gap in HSE06 is 3.92 eV, and without phonons nothing is absorbed between the two.", "The transition across r²SCAN's least direct gap is weak: its Kane energy 2|p|²/m is 0.04 eV, as a mean over polarisations (0.02 across c and 0.07 along c). Several states lie at each end, and the Kane energy is summed over those at one end. No transition at that point up to 3.0 eV higher has a mean Kane energy of 1 eV. But absorption is strong just above that gap, so the transition across the least direct gap doesn't describe the edge.", "Up to 11 eV, the mean ε₂, smoothed, has 10 peaks, of which the lowest in energy and the most prominent are 2.0 at 4.0 eV, 0.83 at 5.0 eV, 2.7 at 7.9 eV and 2.5 at 8.6 eV.", "The shift exceeds the gap that it corrects, so the strength of the absorption near the edge is uncertain. Where that absorption is strong, the index is uncertain too, even at long wavelengths. In a magnet one shift for all transitions is crude, and those within an ion's own shell, which colour many such crystals, are missing. If p, d or f levels of Bi form a band edge, spin–orbit coupling mixes them, which can brighten a weak or forbidden transition, though not one that parity forbids.", "The remaining notes are on the crystal's structure and ground state.", "Without a U, the gap in r²SCAN of a compound with moments on an open d shell can be several times too narrow."]}, "run_times": {"this_property": ["HSE06 single point with band energies (24 atoms, 32 k-points, bands at 3 k-points, spin-polarised): 2.4 min on 16 vCPUs (AMD EPYC).", "r²SCAN single point with independent-particle optics, 2 runs (24 atoms, 128 k-points, spin-polarised): 60 s (1 k-point for the optics, 34 empty bands) and 8.8 min (70 empty bands) on 16 vCPUs (AMD EPYC).", "Together these used 3.2 vCPU-hours."]}}